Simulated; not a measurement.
{"formula": "Ca2Pt2ZnIn3", "space_group": "Cm", "property": "orbital make-up of the electronic states", "method": {"name": "r²SCAN, with Löwdin's projections of the states", "program": "our DFT code", "known_error": "In our tests on 61 crystals, our DFT code and VASP agreed within 0.05 eV on a centre and 1 point on a share nine times in ten, but another choice of orbitals often changes a share by 10 to 60% of itself, and typically moves a centre by 0.1 eV, or by 0.3 for an early metal's d and 0.7 for a metal's p."}, "notes": ["Our DFT code projects the states on free atoms' orbitals, made orthogonal by Löwdin's method, and our own script averages over energy, so counts and shares are approximate.", "A shell's centre is the mean energy of the middle 80% of its filled states, over all its element's atoms, and its marks are the means around their 10% and 90% points. Its count includes its share of the bonds, so a formally empty shell has one too.", "In our tests against measurement (in arXiv:1505.05245 and arXiv:2007.11150), r²SCAN put the d states of Zn and Cd 1.6 to 3.2 eV too high.", "Energies are from the Fermi level, and states are counted down to −12 eV, or −17 for Zn 3d, In 5s and In 5p. A shell may have gaps between its marks, so its centre is a mean and needn't be a level. Weight in a distant band can pull a mark far out, and the centre too.", "Densities of states are of both spins, and are converged to about 5%, except beside narrow peaks and in dips. Those at the Fermi level are averaged over about 0.1 eV, so beside a steep edge they take in its tail.", "The rest of the states lies in shells that aren't named, such as most elements' outer s, or in no orbital, as between the atoms. Most metals' empty p shells aren't projected on, so their neighbours' counts and shares take in part of that weight.", "The empty d shell of Ca is projected on for the shares, and not for the counts.", "The d shell of Ca is wide enough to take in part of the neighbours' states, so its weight at the Fermi level can be too high.", "These states are calculated without spin–orbit coupling, which would split In 5p and Pt 5d."], "structure": {"cell": {"a": 10.268, "b": 4.341, "c": 7.818, "beta": 90.47}, "sites": [["Ca", "2a", 0, 0, 0], ["Ca", "2a", 0.1345, 0, 0.5263], ["Pt", "2a", 0.282, 0, 0.0002], ["Pt", "2a", 0.8452, 0, 0.5135], ["Zn", "2a", 0.721, 0, 0.814], ["In", "2a", 0.4195, 0, 0.3098], ["In", "2a", 0.4252, 0, 0.7086], ["In", "2a", 0.7088, 0, 0.2013]], "relaxed_in": "r²SCAN", "starting_structure": "a calculated one from the Open Quantum Materials Database"}, "values": {"filled_shells": {"Pt 5d": {"electrons_per_atom": 9.2, "centre_eV": -3.3, "lower_mark_eV": -4.5, "upper_mark_eV": -2.1}, "Zn 3d": {"electrons_per_atom": 10.0, "centre_eV": -7.19, "lower_mark_eV": -7.3, "upper_mark_eV": -6.9}, "In 5s": {"electrons_per_atom": 1.3, "centre_eV": -5.77, "lower_mark_eV": -8.3, "upper_mark_eV": -1.5}, "In 5p": {"electrons_per_atom": 2.5, "centre_eV": -2.86, "lower_mark_eV": -6.5, "upper_mark_eV": -0.4}}, "states_at_the_fermi_level_per_eV_per_atom": 0.42, "mean_states_per_eV_per_atom_in_ranges_from_the_fermi_level": {"−1.5 to 0 eV": 0.41, "−0.3 to 0 eV": 0.42, "0 to 0.3 eV": 0.38, "0 to 1.5 eV": 0.34}, "shares_at_the_fermi_level_percent": {"In 5p": 47, "Ca 3d": 19, "Pt 5d": 11, "In 5s": 5, "the rest": 18}, "states_at_the_fermi_level_per_eV_per_atom_of_its_element": {"Ca 3d": 0.32, "Pt 5d": 0.19, "Zn 3d": 0.01, "In 5s": 0.059, "In 5p": 0.52}}, "ground_state": {"method": "r²SCAN", "program": "our DFT code", "energy_above_hull_meV_per_atom": 19, "magnetic_order": "none"}, "notes_on_the_results": {"notes": ["Within 1.5 eV of the Fermi level the density of states, per eV and atom and averaged over about 0.1 eV, is highest (0.51) at −0.75 eV. Within 1.5 eV of the Fermi level it is lowest (0.21) at the upper end of that range."]}, "run_times": {"this_property": ["Our DFT code, r²SCAN single point with density of states, 2 runs (8 atoms, 405 k-points, 2,601-point k-mesh for the density of states): 70 to 79 s each on 16 vCPUs (AMD EPYC).", "Of these, the runs added for the analysis of the shells (methods run: r²SCAN) used 21 vCPU-minutes.", "Of these, the runs added for the analysis of the Fermi level (methods run: r²SCAN) used 19 vCPU-minutes.", "A calculation may also rest on runs that weren't added for it."]}}